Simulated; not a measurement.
{"step": "Al(CH2CHCH2)(C2H5)2* → Al(CH2CHCH2)(C2H5)* + C2H5*", "face": "IrAl(110)", "about": "Part of a network of reactions for the thermal atomic layer deposition of IrAl on itself. The slab was cut from the crystal at rev-vdW-DF2's lattice (a = 3.006 Å), and is 6.5 Å thick, with its lowest 50% of atoms held and Al and Ir outermost. In rev-vdW-DF2 it had the lowest surface energy, by only 1 to 3%, of 8 endings of 5 low-index faces that aren't polar, each in its smallest cell, at chemical potentials midway between those of the film's equilibria with its two neighbouring solids. In rev-vdW-DF2's tests of this slab with Cl, CO and an adatom, a finer k-mesh than the energies' moved an energy of adsorption by up to 0.04 eV (2.2%), a wider cell (where the site was the same) by 0.02 eV (1.0%), and more held layers by 0.08 eV (4.1%), where the percentages are of those energies' mean size.", "method": "Plane-wave PAW DFT in our DFT code. rev-vdW-DF2 made the structures and vibrations, from starts that learned potentials proposed, and r²SCAN+rVV10, optB88-vdW and RPBE are single points on those structures. optB88-vdW is close kin to rev-vdW-DF2, so their agreement shows little, and RPBE has no dispersion, so it binds large fragments too weakly. A star marks what is adsorbed. Each fragment is alone in its cell on a clean face, where a film that grows is crowded and rough. Energies are electronic, with no zero-point energy unless they say so. The slab is Al32Ir32, with its lowest 32 atoms held, in a cell of 1.02 nm² by 25 Å, with a dipole correction. Its k-mesh is 2×2 shifted for structures and 3×3 for energies, which are extrapolated from a Gaussian smearing of 0.2 eV. Each energy had a search for lower electronic states. rev-vdW-DF2's also tested for a magnet, and the other methods have spin only where it found one. Wavenumbers are with the slab held still, so by the reduced mass the stretch of a bond to one of its atoms is too low, by up to about half where that atom is much the lighter. Reactants and products are each at their lowest found, and apart, from runs that aren't among those timed here. Free molecules and solids were relaxed in rev-vdW-DF2 too, in cells and meshes of their own, and each method has one cutoff for them and the slab. Atoms count as bonded within 1.22 times the sum of their covalent radii plus 0.1 Å, and hollows of different stacking aren't told apart.", "search": "The learned potential PET-MAD began 18 scans and 40 guesses with the bonds half made, and refined the lowest, which it also tried at 24 other places. Another learned potential climbed from 32 copies of the lowest tops. DFT tried 3 of the lowest paths, and a lower one may exist. Moves between sites and conformers are taken to be faster than the step. One calculator jumped between all these structures, which is the likely cause of any warning on its trajectory's energy.", "known_errors": ["Against 15 barriers of small molecules on Ru, Rh, Ir and NiAl, derived from measurements (three are those of functionals that match molecular beams, one of them RPBE), the mean absolute error was 0.41 eV (46% of the mean size) in rev-vdW-DF2, 0.50 (55%) in r²SCAN+rVV10, 0.35 (39%) in optB88-vdW and 0.16 (18%) in RPBE. On average rev-vdW-DF2 put the 7 from the gas 0.56 eV (77%) too low, the 5 splittings on the surface 0.29 eV (31%) too low and the 3 recombinations 0.28 eV (22%) too high. In rev-vdW-DF2, 29 differences between them of over 0.2 eV (0.87 on average) were 58% off, and 86% had the right sign. So rev-vdW-DF2 missed our pass mark (0.2 eV and 25%, with differences under 50% off and 85% right in sign). RPBE met it. Trends between faces are barely tested. No measured case had a halogen, a precursor or a large ligand, or was on Mo or a silicide.", "In all 26 whole reactions that were checked against tabulated enthalpies (of metal halides, carbonyls and RuO₄), all four methods put the way from the gaseous precursor to the film too far uphill, by a mean 1.6 to 1.9 eV a molecule (47% to 57% of the mean size). Their spread doesn't show this error, and how it's shared among the steps is unknown.", "A random 162 steps were searched again on PET-MAD alone, about three times as hard and from another seed. In rev-vdW-DF2 its top was over 0.1 eV lower (about 14% of a typical barrier) in 24, and that much higher in 11. Only 10 of the lower ones were converged saddles that lead to the products, and those were at most 0.5 eV lower.", "As a test of the program alone, VASP made r²SCAN+rVV10 single points on the same structures for 1099 steps of smaller fragments without spin. Its barriers differed from our DFT code's by a mean 0.004 eV (0.6% of their mean size), and by at most 0.03."], "outcome": "The top is a saddle that was converged on DFT's forces, with a negative curvature along its mode. DFT relaxations from its two sides gave the structures before and after it. Those could stop at 0.05 eV/Å, so either may be a shelf and no true minimum.", "top_above_the_reactants_eV": {"rev-vdW-DF2": 0.09, "r²SCAN+rVV10": 0.14, "optB88-vdW": 0.04, "RPBE": 0.08, "range": "0.10 eV, of values near zero (0.10 eV without RPBE)"}, "top_above_the_free_molecule_eV": {"rev-vdW-DF2": -2.85, "r²SCAN+rVV10": -3.24, "optB88-vdW": -2.73, "RPBE": -1.06, "range": "2.18 eV, 88% of their mean size (0.51 eV without RPBE)", "signs": "agree"}, "reaction_energy_eV": {"rev-vdW-DF2": -0.3, "r²SCAN+rVV10": -0.27, "optB88-vdW": -0.3, "RPBE": -0.47, "range": "0.20 eV, 60% of their mean size (0.03 eV without RPBE)", "signs": "agree"}, "rates": {"about": "By transition-state theory, at kT/h over the highest in free energy of the top and the two sides, with no tunnelling, diffusion or count of equivalent paths. Where two fragments meet, a constant is per site, and is to be multiplied by both coverages. The adsorbate's atoms vibrate harmonically on a rigid slab, with imaginary modes and those under 50 cm⁻¹ raised to that, which understates the entropy of what is loosely bound.", "°C": [200, 300, 400], "forward": {"rev-vdW-DF2_zero_point_change_to_the_top_eV": 0.0, "rev-vdW-DF2_prefactor_over_the_top_at_300_°C_per_s": "6.8e+12", "log10_rate_constant_per_s": {"rev-vdW-DF2": [11.9, 12.1, 12.2], "r²SCAN+rVV10": [11.3, 11.6, 11.8], "optB88-vdW": [12.4, 12.5, 12.5], "RPBE": [12.0, 12.2, 12.3], "range": [1.1, 0.9, 0.7], "range_without_RPBE": [1.1, 0.9, 0.7]}}, "backward": {"rev-vdW-DF2_zero_point_change_to_the_top_eV": 0.01, "rev-vdW-DF2_prefactor_over_the_top_at_300_°C_per_s": "5.6e+11", "log10_rate_constant_per_s": {"rev-vdW-DF2": [7.5, 8.3, 8.8], "r²SCAN+rVV10": [7.2, 8.0, 8.5], "optB88-vdW": [8.0, 8.6, 9.1], "RPBE": [5.8, 6.8, 7.5], "range": [2.2, 1.8, 1.6], "range_without_RPBE": [0.8, 0.6, 0.6]}}, "from_the_gas": {"about": "Of an ideal gas that is trapped at every collision, and then either leaves or takes this step, on 15 sites a nm².", "collisions_per_site_and_s_at_10_Pa": [7200.0, 6500.0, 6000.0], "log10_chance_per_collision": {"rev-vdW-DF2": [0.0, 0.0, 0.0], "r²SCAN+rVV10": [0.0, 0.0, 0.0], "optB88-vdW": [0.0, 0.0, 0.0], "RPBE": [0.0, 0.0, -0.3], "range": [0.0, 0.0, 0.3], "range_without_RPBE": [0.0, 0.0, 0.0]}}}, "in_rev-vdW-DF2": {"apart": {"Al(CH2CHCH2)(C2H5)2*": "Al to 1 Al and 2 Ir; C to 1 Ir (×3); C to 1 Al", "Al(CH2CHCH2)(C2H5)*": "Al to 2 Al and 2 Ir; C to 1 Al; C to 1 Ir (×2)", "C2H5*": "C to 1 Ir"}, "along_the_path": {"before": {"eV_against_the_top_on_the_structures_mesh": -0.03, "parting_Al1–C2_Å": 2.52, "bonded": "Al to 1 Al and 2 Ir; C to 1 Ir (×3); C to 1 Al"}, "top": {"eV_against_the_top_on_the_structures_mesh": 0.0, "parting_Al1–C2_Å": 2.8, "bonded": "Al to 1 Al and 1 Ir; C to 1 Ir (×3)"}, "after": {"eV_against_the_top_on_the_structures_mesh": -0.06, "parting_Al1–C2_Å": 3.17, "bonded": "Al to 1 Al and 1 Ir; C to 1 Ir (×3)"}}, "at_the_top": {"bonds_to_the_slab_Å": {"Al1–Ir(s)": [2.43], "Al1–Al(s)": [2.86], "C2–Ir(s)": [2.2], "C19–Ir(s)": [2.26], "C21–Ir(s)": [2.2]}, "own_bonds_Å": {"C2–C5": 1.53, "Al1–C9": 1.98, "C9–C12": 1.53, "Al1–C16": 2.06, "C16–C19": 1.5, "C19–C21": 1.43}, "bader_charge_e": 0.25, "bader_charges_e": {"Al1": 2.12, "C2": -0.14, "C5": 0.03, "C9": -0.64, "C12": 0.03, "C16": -0.64, "C19": -0.11, "C21": -0.14}, "work_function_eV": {"clean": 5.22, "with_it": 4.48}, "d_band_centre_of_the_bonded_atoms_when_clean_eV": -1.69, "largest_move_of_a_slab_atom_Å": 0.25, "wavenumbers_cm-1": "16i 33 68 83 90 110 113 147 182 204 226 228 243 263 284 296 356 363 417 449 538 568 588 619 643 800 891 903 931 946 955 958 994 1002 1005 1021 1067 1163 1171 1194 1202 1211 1223 1328 1342 1359 1374 1387 1415 1426 1428 1430 1448 1451 2848 2856 2865 2879 2902 2907 2908 2926 2933 2962 2964 2965 2995 2998 3091", "structure_Å": "Al1 0.00 0.00 2.07; C2 -1.56 -2.33 2.12; H3 -1.36 -1.40 2.69; H4 -2.66 -2.38 2.21; C5 -0.98 -3.48 2.94; H6 -1.40 -4.44 2.60; H7 0.12 -3.52 2.88; H8 -1.24 -3.36 4.01; C9 1.05 -0.42 3.69; H10 1.26 0.58 4.13; H11 0.38 -0.91 4.42; C12 2.36 -1.20 3.56; H13 2.20 -2.21 3.14; H14 2.87 -1.33 4.53; H15 3.07 -0.69 2.88; C16 -1.73 0.99 2.56; H17 -2.68 0.43 2.43; H18 -1.59 1.07 3.66; C19 -1.90 2.39 2.03; H20 -1.04 3.05 2.24; C21 -3.16 3.07 2.03; H22 -4.03 2.52 2.39; H23 -3.16 4.13 2.32; Al(s) -1.83 0.25 -0.12; Ir(s) 0.82 0.29 -0.20; Ir(s) -0.95 -2.24 0.00; Ir(s) -2.63 2.73 -0.08"}}, "notes": ["No barrier was sought between the gas and its adsorbed state."], "run_times": ["a search for a fragment's poses with the learned potential PET-MAD (87 atoms): 677 s on 16 vCPUs (AMD EPYC).", "a search for a step's saddles with the learned potential PET-MAD (87 atoms): 1,295 s on 16 vCPUs (Intel Xeon).", "rev-vdW-DF2 search for a saddle and its ends in our DFT code, with the learned potential PET-MAD choosing the steps, 2 runs (87 atoms): 151 to 1,025 s each on 16 vCPUs (AMD EPYC).", "rev-vdW-DF2 relaxation of a slab in our DFT code (64 atoms): 18 s on 16 vCPUs (AMD EPYC).", "rev-vdW-DF2 single point on a slab in our DFT code, with a search for lower electronic states, 3 runs (64 to 87 atoms): 13 to 255 s each on 16 vCPUs (AMD EPYC).", "r²SCAN+rVV10 single point on a slab in our DFT code, with a search for lower electronic states, 2 runs (64 to 87 atoms): 79 to 155 s each on 16 vCPUs (AMD EPYC, Intel Xeon).", "optB88-vdW single point on a slab in our DFT code, with a search for lower electronic states, 2 runs (64 to 87 atoms): 30 to 51 s each on 16 vCPUs (AMD EPYC).", "RPBE single point on a slab in our DFT code, with a search for lower electronic states, 2 runs (64 to 87 atoms): 19 to 41 s each on 16 vCPUs (AMD EPYC, Intel Xeon).", "searches for saddles and their ends with a learned potential, and not DFT (87 atoms): 23 s on one shared H100.", "rev-vdW-DF2 force constants of an adsorbate by finite differences in our DFT code, 4 runs (87 atoms): 510 to 860 s each on 16 vCPUs (Intel Xeon)."]}